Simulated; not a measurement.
{"formula": "VRh2Zn", "space_group": "Pmmm", "property": "surface energy and work function", "of": {"face": "(0 0 1)", "terminations": ["Rh, with Rh at 0.17 Å and 2 V at 1.61 Å beneath it as cut", "2 Zn, with Rh at 1.47 Å beneath it as cut"]}, "method": {"name": "r²SCAN on a slab", "program": "dft", "known_error": "In our r²SCAN tests on four faces of Fe and Ni, work functions were 0.25 to 1.0 eV too low, and Fe's mean surface energy matched measurement; other magnets' are untested."}, "notes": ["The slab was started in the crystal's magnetic order, and no other was tried at the face.", "The surface stress is rough: in our test on one face of a metal, it went from 0.8 to 1.9 N/m with the mesh and the thickness.", "The moments are sizes, for each element's outermost atoms, however deep those lie. Each is within a sphere whose radius is about 0.4 of its atom's shortest bond, so a change in that bond at the face changes the value by that alone.", "The cut breaks 45.8 Rh–Zn (2.61 Å) and 5.7 Rh–Rh (2.94 Å) bonds per nm², for the two new faces together.", "The slab's two sides differ, so its energy and stress are their means, and any pair of numbers is in the order of the terminations.", "The slab is bare and stoichiometric. A learned potential (PET-OMat) chose its cut and starting positions, from which r²SCAN relaxed it, with its middle held. A reconstruction may have been missed, and no other thickness was tried.", "The remaining notes are on the crystal's structure and ground state.", "r²SCAN can give a metal moments that are too large, or that the real one lacks, and can choose the wrong order."], "caution": "Some of these results are doubtful; see the notes after them.", "values": {"mean_surface_energy_J_per_m2": 1.95, "work_function_eV": [4.39, 3.42], "mean_tensile_surface_stress_averaged_over_directions_N_per_m": 2.5, "outer_atoms_move_out_from_slab_middle_A": [{"Rh": -0.04}, {"Zn": -0.04}], "moment_within_spheres_of_topmost_atoms_μB": [{"V": 0.89}, {"V": 1.12}], "their_moment_within_spheres_in_the_crystal_μB": [{"V": 1.06}, {"V": 1.06}]}, "structure": {"cell": {"a": 2.968, "b": 5.89, "c": 6.152}, "sites": [["V", "2m", 0, 0.2292, 0], ["Rh", "2s", 0.5, 0, 0.2611], ["Rh", "2t", 0.5, 0.5, 0.2329], ["Zn", "2n", 0, 0.2653, 0.5]], "relaxed_in": "r²SCAN", "starting_structure": "a calculated one from the Alexandria database", "slab": {"atoms": 32, "thickness_A": 12.3, "surface_cell": {"a": 2.97, "b": 11.78, "gamma": 90.0}}}, "ground_state": {"method": "r²SCAN", "program": "dft", "energy_above_hull_meV_per_atom": 6, "magnetic_order": "antiferromagnetic"}, "notes_on_the_results": {"notes": ["Those differ slightly, which adds to the error of any difference between the runs, and can by itself fail a check.", "Another cut of this face gives 2.04 J/m².", "The remaining notes are on the crystal's structure and ground state.", "The crystal's relaxation began in space group P4/mmm with 4 atoms in the primitive cell, and didn't keep that symmetry.", "Against the structure on which the magnetic orders were first compared, the lowest one's relaxation shifts atoms by up to 0.12 Å."]}, "run_times": {"this_property": ["The learned potential PET-OMat, first guess at the structure, which DFT may not use (16 atoms): 10 s on 4 vCPUs (AMD EPYC).", "The learned potential PET-OMat, screening and relaxations of candidate slabs, 3 runs (at most 96 atoms): from 49 s (1 face) to 5.2 min (12 faces) on 16 vCPUs (AMD EPYC), summing to 7.0 min.", "r²SCAN relaxation in a fixed cell, 6 runs (spin-polarised, cell with vacuum): from 65 s (32 atoms, 52 k-points, 6 steps) to 6.0 min (48 atoms, 39 k-points, 9 steps) on 16 vCPUs, summing to 21 min.", "r²SCAN single point, 9 runs (spin-polarised): from 34 s (16 atoms, 1,045 k-points) to 2.8 min (48 atoms, 76 k-points, cell with vacuum) on 16 vCPUs, summing to 13 min.", "r²SCAN relaxation in a fixed cell (16 atoms, 78 k-points, spin-polarised, cell with vacuum, 5 steps): 9.3 min on 16 vCPUs (Intel Xeon).", "Together these used 13 vCPU-hours.", "These runs were for 6 cuts of its faces together."]}}